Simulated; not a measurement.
{"formula": "BaCaTi2N4", "space_group": "P4mm", "property": "piezoelectric response", "method": {"name": "r²SCAN, from the Berry phases and stresses of strained cells, the Born charges and the vibrations at Γ, at 0 K", "program": "dft", "known_error": "In our tests of r²SCAN on three crystals like wurtzite, d₃₃ was 2 to 20% from the measured one, and a soft crystal's coefficients, or those whose electrons' and atoms' parts largely cancel, can be much further off."}, "notes": ["The coefficients are the independent ones of one domain, in Voigt's notation, with x along a and y in the plane of a and b. e is for a held strain, and d for a free crystal. Both change sign in the inverted crystal."], "values": {"largest_longitudinal_e_C_per_m2": null, "largest_longitudinal_d_pC_per_N": null, "largest_shear_d_pC_per_N": null, "size_of_hydrostatic_d_pC_per_N": null, "largest_longitudinal_g_mV_m_per_N": null, "largest_thickness_coupling_k2_percent": null, "largest_shear_thickness_coupling_k2_percent": null, "largest_clamped_film_e31f_C_per_m2": null, "largest_harvesting_figure_GPa": null, "e_C_per_m2": null, "d_pC_per_N": null}, "structure": {"cell": {"a": 3.898, "c": 7.773}, "sites": [["Ba", "1a", 0, 0, 0], ["Ca", "1b", 0.5, 0.5, 0.3236], ["Ti", "1a", 0, 0, 0.5742], ["Ti", "1b", 0.5, 0.5, 0.744], ["N", "1a", 0, 0, 0.3398], ["N", "1b", 0.5, 0.5, 0.979], ["N", "2c", 0.5, 0, 0.6577]], "relaxed_in": "r²SCAN", "starting_structure": "a calculated one from the Open Quantum Materials Database"}, "ground_state": {"method": "r²SCAN", "program": "dft", "energy_above_hull_meV_per_atom": 49, "magnetic_order": "none"}, "notes_on_the_results": {"notes": ["No reliable coefficients were found. With the atoms free, the lowest eigenvalue of the elastic constants, which counts a shear's constant twice, is −28.4 GPa, and still −6.3 GPa with the vibrations and strains stiffened by their likely error, so in this method the structure is mechanically unstable. The lowest eigenvalue belongs to the strain ε₄, with x along a and y in the plane of a and b. What the strained cells gave in r²SCAN follows. Those numbers are for a cell that is held in this shape, and don't count as results. Elastic constants, with the atoms free and no field: C₁₁ = 192, C₁₂ = 156, C₁₃ = 79.6, C₃₃ = 143, C₄₄ = −14.2 and C₆₆ = 129 GPa. Piezoelectric stress coefficients, with x along a and y in the plane of a and b: e₁₅ = −5.09, e₃₁ = −0.44 and e₃₃ = 1.91 C/m².", "The remaining notes are on the crystal's structure and ground state.", "At its size, the gap in r²SCAN is typically 20 to 40% too narrow, by our tests, and can be under half the real one."]}, "run_times": {"this_property": ["r²SCAN DFPT Γ-point phonons, permittivity and Born charges with their ground state (8 atoms, 192 k-points, further k-points of its own for the field's response): 41 s on 16 vCPUs (Intel Xeon).", "r²SCAN DFPT Γ-point phonons with their ground state (8 atoms, 810 k-points): 81 s on 16 vCPUs (Intel Xeon).", "r²SCAN single point with Berry-phase polarisation, 5 runs (8 atoms, 405 k-points): 15 to 29 s each on 4 vCPUs (Intel Xeon), summing to 1.8 min.", "Together these used 40 vCPU-minutes."]}}